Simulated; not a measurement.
{"formula": "PtS2", "space_group": "P-3m1", "property": "point defect", "of": {"defect": "Br on S's site"}, "method": {"name": "r²SCAN+rVV10 supercell at one k-point, searched from several starting structures in PBEsol, corrected for its size, and set against HSE06's band edges", "program": "VASP 6.6.1, with our DFT code for the band edges and the permittivity, and pydefect 0.10.1 for the correction"}, "notes": ["Charges from +1 to −1 were calculated, in a supercell of 54 atoms whose images lie 10.7 Å apart. There, at one mean-value k-point, away from Γ, VASP relaxed eleven defect structures with PBEsol, and then, with r²SCAN+rVV10, the best at each charge that the defect held. A relaxation stops, often at its first step in the second functional, once it is predicted to gain under 4 meV more in the first or 8 meV in the second, and that gain is counted. One that runs out of steps may have up to 50 meV left. The size correction (after Kumagai and Oba) uses a static permittivity of 9.8 to 19.3 by axis.", "This method has missed carriers that trap themselves on low-spin Co in its oxides, so it may miss one on Pt here, and a level near a band edge may in truth be deeper.", "Br₂ is taken as no richer than at 1000 K and 1 bar, and all else is at 0 K.", "Each charge's spin was chosen at a k-point that splits degenerate levels, and in PBEsol unless another came close there, so a higher one may be the true one. Only the nearest neighbours are listed, so longer bonds may be left out."], "caution": "Some of these results are doubtful; see the notes after them.", "structure": {"cell": {"a": 3.552, "c": 5.128}, "sites": [["Pt", "1a", 0, 0, 0], ["S", "2d", "1/3", "2/3", 0.2391]], "relaxed_in": "r²SCAN+rVV10", "starting_structure": "a calculated one from the Open Quantum Materials Database"}, "values": {"host_band_gap_eV": 1.22, "stable_charges": null, "transition_levels": [{"charges": "+1/-1", "above_valence_band_eV": null, "below_conduction_band_eV": null}], "formation_energy_with_fermi_level_at_valence_band_top_eV": {"+1": 1.18, "-1": 3.1}, "formation_energy_with_fermi_level_in_mid_gap_eV": 1.79, "growth_for_these_energies": {"favours_the_defect": "most", "chemical_potentials_from_elements_at_0_K_eV": {"Br": -1.08, "S": -0.29}, "in_equilibrium_with": ["Br₂ gas at 1000 K and 1 bar", "solid PtS from the Materials Project"]}, "unpaired_electrons": {"+1": 0, "-1": 2}}, "ground_state": {"method": "r²SCAN+rVV10", "program": "our DFT code", "energy_above_hull_meV_per_atom": 0, "magnetic_order": "none"}, "notes_on_the_results": {"notes": ["Aligned by the mean electrostatic potential, HSE06's valence-band top lies 0.21 eV below r²SCAN+rVV10's, and its conduction-band bottom 0.23 eV above r²SCAN+rVV10's, whose gap is 0.78 eV with the supercell's settings. These values leave out spin–orbit coupling, which widens the ground state's gap by 0.05 eV. Unless it is said below, a deep level stays put while those edges move, so its depth changes by that edge's shift.", "At a charge of +1, it has 3 Pt at 2.57 Å, where S had 3 Pt at 2.39 Å. At a charge of −1, with two unpaired electrons and 52% of the atoms' spin on two Pt and one S, it has 3 Pt at 2.56 to 2.76 Å and 2 S at 3.10 Å, where S had 3 Pt at 2.39 Å, and lies 0.4 Å off the site.", "The following capture's numbers are only for information, and aren't settled, since the energy of one of its two charges isn't. At a charge of −1 the defect can capture a hole from the valence-band top, which frees 0.94 eV. The atoms then move, by 2.3 amu^½ Å in mass-weighted distance, and give 0.13 eV to phonons, so the emission peaks at 0.81 eV. By the forces that set off that motion, the phonons' mean energy is 24 meV. That makes the band 0.13 eV wide at half its height in the cold, and 0.20 eV at 300 K. The classical barrier to capture and the Huang–Rhys factor are too sensitive to the small forces that were left on the initial structure to be given. Any error in HSE06's gap passes into these energies. This capture is at the level (0/−1), 0.94 eV above the valence-band top and 0.28 eV below the conduction-band bottom. That isn't among the levels above, since the state at a charge of 0 seems to miss being stable by 0.02 eV (which isn't settled) where it comes nearest. In that state, with one unpaired electron and 61% of the atoms' spin on one Pt and one S, it has 3 Pt at 2.56 to 2.78 Å and 1 S at 3.10 Å, where S had 3 Pt at 2.39 Å, and lies 0.3 Å off the site. Stiff modes rule the phonons' mean energy, so a Huang–Rhys factor made from it would be a lower bound. In our tests in GaN, this method's emission peaks were 0.15 to 0.9 eV too low.", "This method gives each carrier all of its band edge's move from r²SCAN to HSE06, or none of it, though a carrier may really take a part. Carriers in a wide orbital are given all of it, which raises the calculated state by 0.2 eV at a charge of 0, and may be too much. So the energy at a charge of 0 turns on that, and isn't settled. That leaves the list of stable charges and the level (+1/−1) unsettled.", "These numbers aren't settled, and are only for information. The charges that came out stable are +1 and −1. With the Fermi level at the valence-band top, the formation energy came out at 2.16 eV at a charge of 0. Counted from the valence-band top, the runs put the level (+1/−1) at 0.96 eV.", "The remaining notes are on the crystal's structure and ground state.", "The crystal's relaxation began in space group C2/m with 3 atoms in the primitive cell, and ended within 0.03 Å of the higher symmetry of space group P-3m1.", "At its size, the gap in r²SCAN+rVV10 is typically 20 to 40% too narrow, by our tests, and can be under half the real one."], "on_the_method": {"known_error": "Twenty donors' levels were 0.15 eV from measured ones on average, but the seven deeper than 0.1 eV were 0.4 off and the worst 1.4; formation energies were 0.5 eV off for Schottky and Frenkel pairs, nearly all in halides, and a like calculation of neutral oxygen vacancies was 0.8 eV off."}}, "run_times": {"this_property": ["Our DFT code, r²SCAN single point, 2 runs (3 atoms): 4 s (240 k-points) and 8 s (864 k-points) on 4 vCPUs.", "Our DFT code, r²SCAN single point with band energies, 3 runs (3 atoms, 450 k-points): from 4 s (bands at 47 k-points) to 7 s (bands at 232 k-points) on 4 vCPUs, summing to 15 s.", "Our DFT code, HSE06 single point with band energies (3 atoms, 288 k-points, bands at 3 k-points): 12 s on 16 vCPUs (AMD EPYC).", "Our DFT code, HSE06 single point (3 atoms, 288 k-points): 9 s on 16 vCPUs (Intel Xeon).", "Our DFT code, r²SCAN single point with band energies (3 atoms, 384 k-points, bands at 4 k-points): 4 s on 4 vCPUs (Intel Xeon).", "Our DFT code, r²SCAN DFPT Γ-point phonons, permittivity and Born charges with their ground state (3 atoms, 450 k-points, 1,323-point k-mesh for the density and further k-points of its own for the field's response): 48 s on 4 vCPUs (Intel Xeon).", "pydefect, finite-size charge corrections, 12 runs: 2 to 3 s each on 4 vCPUs, summing to 25 s.", "Its runs, timed or not, include those on the perfect crystal, and any on an element, but not those behind its hull of competing phases."]}}